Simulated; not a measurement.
{"formula": "HgCdS2", "space_group": "Pmn2_1", "property": "spontaneous polarisation and its reversal", "method": {"name": "r²SCAN+rVV10, by the Berry phase along a path from a relaxed non-polar structure, at 0 K", "program": "The DFT code, with our own scripts for that structure, the path, the branch and the barrier", "known_error": "In our tests on 22 ferroelectric phases, the polarisation at 0 K was typically 28% from the one measured at finite temperature and usually too high, by half or more in all five with barriers under 5 meV per atom. At worst it was 6.6 times the measured one in SrBi₂Ta₂O₉ and 3.5 times in Sn₂P₂S₆, or 1.9 and 2.3 times other published values, which we took up only after seeing those misses. No measurement tests the barrier or the field."}, "notes": ["The polarisation is the change from the reference, a non-polar structure halfway to the reversed crystal, on the one branch that the Berry phase follows over 7 points of a path from there to the crystal, which are interpolated and not relaxed. It is the charge that this route carries, and one that moves other atoms, or turns whole molecules, can give another size or the opposite sign.", "The reference was relaxed with its symmetry held, and is given with its own axes, origin and order of sites.", "The shifts of the crystal's sites run from the reference to the crystal, and are measured from the mean of the S atoms.", "The reference is the top of the path. Another route could be easier.", "The ideal field comes from the path's steepest slope of the energy against the polarisation, with the whole crystal turning over at once. Real crystals switch at far lower fields, by moving the walls between domains, if they don't break down first.", "Spin–orbit coupling, which the path leaves out, may narrow the gap along it, and if it closes the gap the polarisation doesn't hold.", "The tests that give the known error had no compound of Hg.", "The remaining notes are on the crystal's structure and ground state.", "Without spin–orbit coupling, a narrow gap in r²SCAN+rVV10 of a compound of Sb, Te, Hg or Tl can be too wide as well as too narrow."], "structure": {"cell": {"a": 4.162, "b": 7.181, "c": 6.779}, "sites": [["Hg", "2a", 0, 0.0849, 0], ["Cd", "2a", 0, 0.4175, 0.4984], ["S", "2a", 0, 0.0847, 0.6223], ["S", "2a", 0, 0.4205, 0.1244]], "relaxed_in": "r²SCAN+rVV10", "starting_structure": "a calculated one from the Alexandria database"}, "values": {"spontaneous_polarisation_μC_per_cm2": 52.7, "switching_barrier_upper_bound_meV_per_atom": 83.0, "polar_well_depth_upper_bound_meV_per_atom": 83.0, "ideal_switching_field_upper_bound_MV_per_cm": 18.2, "its_components_along_the_axes_μC_per_cm2": {"c": -52.8}, "quanta_between_branches_μC_per_cm2": {"c": 53.6}, "shifts_along_the_polarisation_Å": {"Hg": 0.84, "Cd": 0.85, "S1": 0.01, "S2": -0.01}, "reference_band_gap_eV": 0.44, "reference_energy_above_the_crystal_meV_per_atom": 83.0, "reference_structure": {"space_group": "Pmmn", "origin_choice": 2, "cell": {"a": 4.369, "b": 5.933, "c": 7.537}, "sites": [["Hg", "2a", 0.25, 0.25, 0.083], ["Cd", "2b", 0.25, 0.75, 0.4168], ["S", "2a", 0.25, 0.25, 0.4186], ["S", "2b", 0.25, 0.75, 0.0833]]}}, "ground_state": {"method": "r²SCAN+rVV10", "program": "dft", "energy_above_hull_meV_per_atom": 25, "magnetic_order": "none"}, "notes_on_the_results": {"notes": ["The path has a gap at every point that was calculated."]}, "run_times": {"this_property": ["r²SCAN+rVV10 relaxation, 2 runs (8 atoms, 90 k-points): 12 s (2 steps) and 58 s (9 steps) on 4 vCPUs (AMD EPYC).", "r²SCAN+rVV10 relaxation (8 atoms, 200 k-points, 3 steps): 9 s on 16 vCPUs (AMD EPYC).", "r²SCAN+rVV10 single point with band energies (8 atoms, 120 k-points, bands at 117 k-points): 6 s on 16 vCPUs (AMD EPYC).", "r²SCAN+rVV10 single point with band energies, 2 runs (8 atoms, 120 k-points): 7 s (bands at 6 k-points) and 8 s (bands at 15 k-points) on 4 vCPUs (AMD EPYC).", "r²SCAN+rVV10 single point with Berry-phase polarisation, 7 runs (8 atoms, 378 k-points): 32 to 42 s each on 4 vCPUs (AMD EPYC), summing to 4.5 min.", "Together these used 28 vCPU-minutes."]}}